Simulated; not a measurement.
{"formula": "HfTaMo", "space_group": "Imma", "property": "orbital make-up of the electronic states", "method": {"name": "r²SCAN, with Löwdin's projections of the states", "program": "our DFT code", "known_error": "In our tests on 61 crystals, our DFT code and VASP agreed within 0.05 eV on a centre and 1 point on a share nine times in ten, but another choice of orbitals often changes a share by 10 to 60% of itself, and typically moves a centre by 0.1 eV, or by 0.3 for an early metal's d and 0.7 for a metal's p."}, "notes": ["Our DFT code projects the states on free atoms' orbitals, made orthogonal by Löwdin's method, and our own script averages over energy, so counts and shares are approximate.", "A shell's centre is the mean energy of the middle 80% of its filled states, over all its element's atoms, and its marks are the means around their 10% and 90% points. Its count includes its share of the bonds, so a formally empty shell has one too.", "Energies are from the Fermi level, and states are counted down to −17 eV. A shell may have gaps between its marks, so its centre is a mean and needn't be a level. Weight in a distant band can pull a mark far out, and the centre too.", "Densities of states are of both spins, and are converged to about 5%, except beside narrow peaks and in dips. Those at the Fermi level are averaged over about 0.1 eV, so beside a steep edge they take in its tail.", "The rest of the states lies in shells that aren't named, such as most elements' outer s, or in no orbital, as between the atoms. Most metals' empty p shells aren't projected on, so their neighbours' counts and shares take in part of that weight.", "These states are calculated without spin–orbit coupling, which would split Hf 5d and Ta 5d."], "structure": {"cell": {"a": 5.298, "b": 5.606, "c": 7.612}, "sites": [["Hf", "4e", 0, 0.25, 0.6239], ["Ta", "4a", 0, 0, 0], ["Mo", "4c", 0.25, 0.25, 0.25]], "relaxed_in": "r²SCAN", "starting_structure": "a calculated one from the Alexandria database"}, "values": {"filled_shells": {"Hf 5d": {"electrons_per_atom": 2.9, "centre_eV": -1.27, "lower_mark_eV": -3.5, "upper_mark_eV": -0.2}, "Ta 5d": {"electrons_per_atom": 4.0, "centre_eV": -1.69, "lower_mark_eV": -3.7, "upper_mark_eV": -0.3}, "Mo 4d": {"electrons_per_atom": 5.4, "centre_eV": -1.86, "lower_mark_eV": -3.7, "upper_mark_eV": -0.5}}, "states_at_the_fermi_level_per_eV_per_atom": 0.98, "mean_states_per_eV_per_atom_in_ranges_from_the_fermi_level": {"−1.5 to 0 eV": 1.47, "−0.3 to 0 eV": 1.54, "0 to 0.3 eV": 0.58, "0 to 1.5 eV": 0.47}, "shares_at_the_fermi_level_percent": {"Hf 5d": 39, "Ta 5d": 28, "Mo 4d": 18, "the rest": 15}, "states_at_the_fermi_level_per_eV_per_atom_of_its_element": {"Hf 5d": 1.16, "Ta 5d": 0.84, "Mo 4d": 0.52}}, "ground_state": {"method": "r²SCAN", "program": "our DFT code", "energy_above_hull_meV_per_atom": 13, "magnetic_order": "none"}, "notes_on_the_results": {"notes": ["Within 1.5 eV of the Fermi level the density of states, per eV and atom and averaged over about 0.1 eV, is highest (1.72) at −0.65 eV. It stays above half of that from −2.03 to +0.03 eV, which reaches beyond those 1.5 eV. Within 1.5 eV of the Fermi level it is lowest (0.37) at +0.70 eV."]}, "run_times": {"this_property": ["Our DFT code, r²SCAN single point with density of states (6 atoms, 8×8×8 k-mesh, 15×15×15 k-mesh for the density of states): 23 s on 16 vCPUs (AMD EPYC)."]}}